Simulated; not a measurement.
{"property": "XPS core-level shifts at a defect", "host": "cubic BN", "formula": "BN", "space_group": "F-43m", "defect": "an interstitial B", "symbol": "B_i(+3)", "charge": 3, "series": ["Core-level shifts of the host's atoms around native defects in cubic BN"], "method": "Every value is calculated by DFT, and not measured, in the plane-wave PAW program VASP 6.6.1. The cell has 216 sites, on a lattice from r²SCAN in our DFT code, with one mean-value k-point, a cutoff of 410 eV and the PAW files B_GW and N. The start is the lowest state of this charge in an earlier search of many sites, shapes and spins, in r²SCAN and HSE06. Its relaxation is in the meta-GGA r²SCAN, as a closed shell. That state's bonds, charges and core levels are used to choose at most three atoms, within 5.5 Å of the defect. On that structure, r²SCAN, the screened hybrid HSE06 and the GGA PBEsol give each one's binding energy as the difference of two total energies (ΔSCF), without and with a whole core hole. Its electron leaves the cell, the valence electrons relax, and the atoms and the other core electrons are held. The hole has no spin, and there is no spin–orbit coupling. Such an energy holds a constant of the PAW file, so only its shift is given, from a reference in the same supercell. Our own code aligns each cell with the perfect one by its far atoms' core levels, and takes out the potential of a charged defect's images, as Kumagai and Oba's point charges (Phys. Rev. B 89, 195205) in the crystal's calculated static permittivity. Bader charges are from critic2, with the smooth valence density summed in the whole density's basins, so they can differ from all-electron ones. The warm-ups start from neutral atoms' density, which in a charged cell draws a harmless warning from VASP's mixer (BRMIX).", "definitions": "A positive shift is to a higher binding energy. It's that between two peaks of one sample, with one Fermi level, in the limit of few defects. A defect that moves the Fermi level also moves all the peaks together, which isn't counted. A charged defect's own potential is counted, with no screening by free carriers or by a nearby defect of the other sign. The initial-state part is from the Kohn–Sham core level in the ground state, and the screening part is the rest, which is negative where the electrons screen the hole better than at the reference. The final state is the one that an SCF with a closed shell reached, and there are no satellites, widths or intensities. Few atoms lie beside a dilute defect, so a shift doesn't show that its peak could be seen. A small v is a vacancy.", "lab_check": "This method missed its lab check, whose mark was a mean miss of 25%. On 36 shifts of a host's atom with one or two known bonds changed, r²SCAN's mean miss was 0.63 eV, or 56% of the measured shifts' mean size (59% in HSE06 and 52% in PBEsol). Of the 34 that were measured at 0.3 eV or more, it gave 33 the right sign and 1 almost no shift, but it gave the smaller shift of Si–H in silicon the wrong sign. All are lines of O, C, Si, Ge or As, so no metal's line was checked, and none was measured at a lone defect in a bulk crystal. They are of the same bond at a surface, at an interface or in a film, where its strain, screening and charge differ. Our shift was too large in 13 of the 14 where our defect was charged (mostly O–H), and too small in 15 of the 22 where it was neutral. On 6 shifts between two forms of a guest, mostly in heavily doped or implanted samples, r²SCAN's mean miss was 2.55 eV (89%), with every sign right. Most of that miss is from two shifts in SiO₂ between forms of opposite charge, which it made about 2.5 times too large.", "known_error": "In our tests in r²SCAN, a cell about twice as large moved 35 shifts at 16 charged defects by a mean 0.02 eV (1.5% of their mean size) and at most 0.08, and 12 shifts at 6 neutral ones by a mean 0.04 eV (6%) and at most 0.15, at a deep defect in silicon. A cutoff of 600 eV with harder PAW files for the light elements moved 20 shifts by a mean 0.01 eV (0.7%). Like atoms' core levels in the perfect cells differ by up to 0.04 eV, and mostly by under 0.01, so a shift of under 0.1 eV means little. Searching 47 defects again, with three times the random moves, found a state that was over 0.1 eV lower at 5 of their 154 stable charges (3%), all in oxides.", "notes": ["In our test on one pair of gas molecules, the frozen core of this PAW file for B made the B 1s shift 7% larger than all-electron ΔSCF's in PySCF."], "lines": [{"line": "B 1s", "atom": "B1", "which": "part of the defect itself, on no site of B's own or sharing one", "neighbours_in_r²SCAN": "4 N at 1.52 Å and 6 B at 1.96 Å", "Bader_charge_in_r²SCAN_e": 2.26, "against": "the line of B in the perfect crystal", "shift_eV": {"r²SCAN": 5.39, "HSE06": 5.5, "PBEsol": 5.26}, "agreement_between_methods": "The three methods agree on the sign. They span 0.24 eV, or 4% of their mean size.", "parts_in_r²SCAN_eV": {"initial_state": 5.53, "screening": -0.14}, "alignment_and_images_included_in_r²SCAN_eV": 1.6, "reference_sites_in_r²SCAN": [{"neighbours": "4 N at 1.56 Å", "Bader_charge_e": 2.19}]}, {"line": "N 1s", "atom": "N4", "which": "the N whose bonds the defect changes most, or one of several such, which is on or near a site of its own, 1.5 Å from the nearest part of the defect", "neighbours_in_r²SCAN": "5 B at 1.52 to 1.72 Å", "Bader_charge_in_r²SCAN_e": -2.23, "against": "the line of N in the perfect crystal", "shift_eV": {"r²SCAN": 3.19, "HSE06": 3.24, "PBEsol": 3.2}, "agreement_between_methods": "The three methods agree on the sign. They span 0.05 eV, or 2% of their mean size.", "parts_in_r²SCAN_eV": {"initial_state": 3.47, "screening": -0.28}, "alignment_and_images_included_in_r²SCAN_eV": 1.58, "reference_sites_in_r²SCAN": [{"neighbours": "4 B at 1.56 Å", "Bader_charge_e": -2.19}]}], "structure_in_r²SCAN": {"shape": "One B lies between the sites, with 4 N at 1.52 Å and 6 B at 1.96 Å.", "largest_force_eV_per_Å": 0.02, "triplet_above_the_closed_shell_at_this_structure_and_k_point_eV": 5.34, "nearest_and_most_shifted_atoms": {"columns": "atom, x, y and z (Å from the defect's middle), Bader charge (e), and initial-state shift (eV; B 1s and N 1s) from its own site in the perfect crystal, or for one of the defect's own atoms from its reference", "rows": ["B1 0.000 0.000 0.000 +2.26 +5.53", "N2 0.876 -0.875 0.876 -2.23 +3.47", "N3 -0.876 0.876 0.876 -2.23 +3.47", "N4 -0.875 -0.876 -0.876 -2.23 +3.47", "N5 0.876 0.876 -0.876 -2.23 +3.47", "B6 -1.956 0.000 0.000 +2.20 +2.97", "B7 0.000 0.000 1.957 +2.20 +2.97", "B8 0.000 -1.956 0.000 +2.20 +2.97", "B9 0.001 1.957 -0.001 +2.21 +2.97", "B10 1.957 0.001 -0.001 +2.21 +2.97", "B11 0.001 0.001 -1.957 +2.21 +2.97", "N12 -2.723 -0.905 0.905 -2.20 +1.93", "N13 -0.905 -2.723 0.905 -2.20 +1.93", "N14 -0.905 -0.905 2.723 -2.20 +1.93", "N15 0.906 0.906 2.723 -2.20 +1.92", "N16 -2.723 0.906 -0.906 -2.20 +1.92"]}, "primitive_cell_Å": ["1.8049 -1.8049 0.0000", "-1.8049 0.0000 -1.8049", "1.8049 1.8049 0.0000"], "supercell_matrix": [[-3, 0, 3], [-3, 0, -3], [-3, -6, -3]], "nearest_image_Å": 10.8}, "run_times": ["r²SCAN relaxation in VASP, with core levels and a triplet's single point (217 atoms): 312 s on 16 vCPUs (AMD EPYC).", "r²SCAN relaxation of the perfect cell in VASP, with core levels (216 atoms): 154 s on 16 vCPUs (AMD EPYC).", "r²SCAN single point in VASP, and its Bader charges in critic2, 2 runs (216 to 217 atoms): 128 to 168 s each on 16 vCPUs (AMD EPYC).", "r²SCAN single points without a core hole and with each, in VASP, from a semilocal warm-up, 3 runs (216 to 217 atoms): 161 to 410 s each on 16 vCPUs (AMD EPYC, Intel Xeon).", "HSE06 single point without a core hole, in VASP, from a semilocal warm-up, 2 runs (216 to 217 atoms): 555 to 650 s each on 16 vCPUs (Intel Xeon).", "HSE06 single point with a core hole, in VASP, from a semilocal warm-up, 4 runs (216 to 217 atoms): 319 to 586 s each on 16 vCPUs (AMD EPYC, Intel Xeon).", "PBEsol single points without a core hole and with each, in VASP, from a semilocal warm-up, 3 runs (216 to 217 atoms): 101 to 188 s each on 16 vCPUs (AMD EPYC, Intel Xeon).", "PBEsol single point without a core hole, in VASP, from a semilocal warm-up (216 atoms): 150 s on 16 vCPUs (AMD EPYC)."]}